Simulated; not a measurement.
{"series": "Capture at the levels of Zr_Hf–Li_i in monoclinic HfO₂", "what_changes": "the charge", "about": "These values are gathered from the members' own records, and the series may have further members that aren't given here. A pair of members is compared in the methods that have both. The methods disagree on it if two put it in opposite orders, each by more than any stated margin, and it's otherwise too close to tell if one is within that margin. Signs are counted likewise. A percentage is null where the mean size is within the margin. Agreement between methods doesn't show that they're right.", "quantities": [{"quantity": "the level above the valence band, in eV", "methods_and_checks": ["DFT, in supercells of 120 to 224 sites, with the screened hybrid HSE06, r²SCAN with 1/ε∞ of exact exchange (DD-r²SCAN), the middle-range hybrid HISS and plain r²SCAN. Each has its own band edges and its own curves, along the line between the two charges' minima. A small v is a vacancy. HSE06's levels passed their lab check, missing 55 measured ones, mostly in Si, Ge and GaN, by 0.13 eV on average (10% of the gap), while HISS's and r²SCAN's failed it. HSE06's differences within a host missed by 0.14 eV, nearly their own mean size, its only three in oxides were about 0.4 eV too shallow, and no gate oxide or silicon nitride was checked."], "members": [{"member": "(+1/0)", "note": "Its own record has further notes.", "HSE06": 5.13, "r²SCAN": 4.29}, {"member": "(0/-1)", "note": "Its own record has further notes.", "HSE06": 5.34, "DD-r²SCAN": 5.92, "HISS": 6.17, "r²SCAN": 4.51}], "agreement": {"margin": 0.03, "all methods": {"on_each_member's_sign": {"agree": 2, "disagree": 0}, "on_each_pair's_order": {"disagree": 0}}, "r²SCAN against HSE06": {"on_each_member's_sign": {"agree": 2, "disagree": 0}, "on_each_pair's_order": {"disagree": 0}, "mean_difference": -0.835, "mean_absolute_difference_as_percent_of_the_mean_size": 16.0, "mean_absolute_difference_in_changes_between_members_as_percent_of_their_mean_size": 4.8}}}, {"quantity": "the mean of the two charges' relaxation energies, in eV", "methods_and_checks": ["DFT, in supercells of 120 to 224 sites, with the screened hybrid HSE06, r²SCAN with 1/ε∞ of exact exchange (DD-r²SCAN), the middle-range hybrid HISS and plain r²SCAN. Each has its own band edges and its own curves, along the line between the two charges' minima. A small v is a vacancy. These missed their lab check: 20 in HSE06, mostly in GaN, were too large by 0.17 eV on average (53% of their mean), as an offset and not a factor, though changes within a host were good to 28%."], "members": [{"member": "(+1/0)", "note": "Its own record has further notes. HSE06's and r²SCAN's rest on an extended curve.", "HSE06": 0.86, "r²SCAN": 0.75}, {"member": "(0/-1)", "note": "Its own record has further notes. r²SCAN's rests on an extended curve.", "HSE06": 0.83, "DD-r²SCAN": 0.89, "HISS": 0.97, "r²SCAN": 0.68}], "agreement": {"margin": 0.03, "all methods": {"on_each_member's_sign": {"agree": 2, "disagree": 0}, "on_each_pair's_order": {"agree": 0, "disagree": 0}}, "r²SCAN against HSE06": {"on_each_member's_sign": {"agree": 2, "disagree": 0}, "on_each_pair's_order": {"agree": 0, "disagree": 0}, "mean_absolute_difference_as_percent_of_the_mean_size": 15.4, "mean_absolute_difference_in_changes_between_members_as_percent_of_their_mean_size": 133.3}}}, {"quantity": "the classical barrier to capturing an electron, in eV, where the level is in the gap and the curves give one under 2.5", "methods_and_checks": ["DFT, in supercells of 120 to 224 sites, with the screened hybrid HSE06, r²SCAN with 1/ε∞ of exact exchange (DD-r²SCAN), the middle-range hybrid HISS and plain r²SCAN. Each has its own band edges and its own curves, along the line between the two charges' minima. A small v is a vacancy. These missed their lab check: half of 16 in HSE06 were 0.12 to 2.3 eV where the measured activation energy is under 0.09, so a high one doesn't show that the real capture is slow."], "members": [{"member": "(+1/0)", "note": "Its own record has further notes. HSE06's and r²SCAN's rest on an extended curve.", "HSE06": 0.01, "r²SCAN": 0.06}, {"member": "(0/-1)", "note": "Its own record has further notes.", "HSE06": 0.06, "DD-r²SCAN": 0.01, "HISS": 0.08}]}]}